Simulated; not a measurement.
{"formula": "Ag3Ga2Al", "space_group": "Pmmn", "property": "electric field gradients and quadrupole couplings", "method": {"name": "r²SCAN", "program": "dft", "known_error": "In our tests on 74 crystals, 83 quadrupole couplings of various elements lay typically 10% from the measured ones, and within 25% four times in five, though small ones can be far off."}, "notes": ["The gradients are for atoms at rest. Vzz is the tensor's principal value of largest size. A coupling is the size of eQVzz/h, for the isotope's tabulated quadrupole moment Q (Stone, IAEA, INDC(NDS)-0833, 2021). A site's number counts its element's sites in the structure's order."], "caution": "Some of these results are doubtful; see the notes after them.", "values": {"sites": {"Ag1": {"Vzz_1e21_V_per_m2": 1.03, "asymmetry": 0.43}, "Ag2": {"Vzz_1e21_V_per_m2": -1.16, "asymmetry": 0.92}, "Ga": {"Vzz_1e21_V_per_m2": -3.77, "asymmetry": 0.25, "isotope": "69Ga", "quadrupole_coupling_size_MHz": 15.6, "highest_NQR_line_MHz": 7.87}, "Al": {"Vzz_1e21_V_per_m2": -1.54, "asymmetry": 0.33, "Vzz_axis": "along c", "isotope": "27Al", "quadrupole_coupling_size_MHz": 5.44, "highest_NQR_line_MHz": 1.6}}}, "structure": {"origin_choice": 2, "cell": {"a": 4.779, "b": 8.752, "c": 4.796}, "sites": [["Ag", "2a", 0.25, 0.25, 0.1138], ["Ag", "4e", 0.25, 0.5871, 0.0949], ["Ga", "4e", 0.25, 0.0805, 0.5984], ["Al", "2b", 0.25, 0.75, 0.5886]], "relaxed_in": "r²SCAN", "starting_structure": "a calculated one from the Alexandria database"}, "ground_state": {"method": "r²SCAN", "program": "dft", "energy_above_hull_meV_per_atom": 48, "magnetic_order": "none"}, "notes_on_the_results": {"notes": ["By Löwdin's projections, Al's p orbital along the axis of Vzz holds 0.93 electrons, and the two across it 0.68 each on average. These counts move charge from anions to cations, so they compare only between sites with like neighbours, and to about 0.03 electron. In our tests such counts followed large changes of a gradient, but not always those of about 10%.", "At Ag1, Ag2 and Ga, a coarser mesh of k-points may change the gradient by up to a quarter, or by 0.04 × 10²¹ V/m² where it is small.", "Where the asymmetry is near 1, Vzz's sign and axis say little."]}, "run_times": {"this_property": ["r²SCAN single point with electric field gradients, 2 runs (12 atoms): 9 s (448 k-points) and 13 s (924 k-points) on 16 vCPUs (AMD EPYC).", "r²SCAN single point (12 atoms, 450 k-points): 12 s on 16 vCPUs (AMD EPYC).", "Together these used 9.1 vCPU-minutes."]}}